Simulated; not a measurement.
{"property": "core-level binding energies and their shifts (XPS)", "surface": "bare Rh(111)", "species": "SiHCl3 (trichlorosilane), after a reaction on the surface. It is split into Cl2Si (bonded to the surface's Rh), H (bonded to the surface's Rh) and Cl (bonded to the surface's Rh). Within the adsorbate 1 Si–H and 1 Si–Cl bonds opened.", "structure_from": "r²SCAN+rVV10 in our DFT code relaxed it, after a search with a learned potential. That search was for the whole adsorbate and met this product on the way, so other products may lie lower, and the barrier to it wasn't calculated. In that functional it lies at -3.49 eV from the clean slab and the free adsorbate.", "series": ["Core levels of the products of the adsorption of the chlorosilanes on bare Rh(111), changing the number of Cl", "Core levels of the products of the adsorption of SiHCl3 on the close-packed faces of bare metals, changing the metal"], "slab": "The slab was cut from the bulk crystal, with 4 atomic layers. The lowest 2 are held at the bulk's places. Here its cell has 64 Rh, Si, H and 3 Cl in all, on 0.99 nm², which makes 1.01 of the added species per nm².", "definition": "A binding energy is the energy that takes one electron out of that atom's core shell, with the other electrons relaxed and the nuclei held, as in the main line of an X-ray photoelectron spectrum (XPS). It counts from the Fermi level. For a shift from a gas, the clean face's work function is added. A shift is this line less the other, so that a positive one is a higher binding energy. Its initial-state part is the change in the depth of the shell's Kohn–Sham level without a hole, and its final-state part is the rest, which is negative where the hole is better screened. Satellites, multiplets and vibrations are left out.", "method": "Plane-wave PAW DFT in VASP 6.6.1, in r²SCAN, RPBE and PBEsol, all on that one structure, with a cutoff of 450 eV, real-space projectors, Gaussian smearing of 0.15 eV, a Γ-centred 3×3 mesh, and the Coulomb kernel cut off across the vacuum. The PAW files are Rh, Si_GW, H and Cl_GW. Each energy is the difference of two self-consistent total energies, with and without the hole (ΔSCF). The hole is spherical and has no spin, and the rest of the core is frozen. The runs have no spin. The electron goes to the Fermi level. Our own classical correction, for a charge and its mirror image with the calculated dipole, takes out the repulsion of the hole's periodic images. Charges are Bader's, from critic2, and count the hole's own. They're only a rough guide to a shift, since a hole makes its atom's basin swell, and the border between two atoms of one element moves easily. So a species' gain of Bader electrons overstates what the hole draws from the slab, most of all where its atom is bonded to the surface. A bond here is a distance within about 0.4 Å of the sum of two covalent radii. For H that is 0.3 Å, so a line's fragment may be named without an H that bridges to the surface.", "scale": "The calculation gives only differences, so each functional is made to match one measured line of each element, which no shift depends on: Si 2p3/2 at 107.1 eV in SiH4 gas (our estimate from the 107.3 eV that Ozaki et al., 2016 give for Si 2p, which we take for the doublet's centre); Cl 2p3/2 at 207.39 eV in HCl gas (as given by Beach, 1985); Rh 3d5/2 at 307.2 eV from the Fermi level in rhodium (as given by the X-Ray Data Booklet).", "known_errors": "Our lab check was on faces of metals, clean and with atoms or small molecules. r²SCAN missed 19 measured shifts of the substrate's own top atoms by 0.07 eV on average, or 20% of their mean size (RPBE by 0.06 eV and PBEsol by 0.06 eV), and by 0.1 at most, and had the right sign in 15 of the 15 of 0.2 eV or more. It missed 34 binding energies by 0.20 eV on average, or 0.05% (RPBE by 0.26 eV and PBEsol by 0.27 eV), and by 0.7 at most. In a change of those from one species or surface to another it missed by 0.29 eV, or 23% of the changes' mean size. That met our own marks. It had no case like this one, with such a species on this sort of substrate, so these values' errors may be larger. On the molecules by which we chose the PAW files, r²SCAN's shifts differed on average from those of all-electron PySCF, whose whole core relaxes, by 0.18 eV for Si (7%; 6 molecules; 0.11 eV in the final-state part alone) and 0.09 eV for Cl (3%; 7 molecules; 0.03 eV in the final-state part alone). No all-electron calculation has tested the frozen core of Rh. In tests on Al, Cu or Ru, a line moved by 0.02 eV on average and 0.07 at most with the holes twice as far apart, at the same coverage (6 holes, in PBEsol); by 0.01 eV on average and 0.02 at most with a finer k-mesh (6 holes, in PBEsol); by 0.04 eV on average and 0.14 at most with a cutoff of 600 eV and exact projectors (6 holes, in r²SCAN). At the top of a tall species the holes' distance moved one by 0.11 eV. No thicker slab of a metal was tested. No shift of a surface species from a free molecule was checked against measurements, and such a one also has the error of the face's vacuum level. The lines are for this coverage, and include the field of the species in the other cells. In three PBEsol tests outside metals, a quarter of the coverage moved a line by 0.14 to 0.37 eV, or 14 to 27% of the species' change to the vacuum level. A line also depends on its structure: bonds 0.02 Å shorter moved one molecule's Hf 4f by 0.22 eV.", "not_calculated": "The lines of 1 further sort of atom in or beside the species.", "substrate": {"about": "Its own lines are of a hole in a supercell of 64 atoms of the bulk crystal, at the slab's calculated lattice. The scales' crystals have lattices of their own, so even a pure metal's line can differ a little from the one that sets its scale.", "binding_energy_eV": {"Rh 3d5/2": {"r²SCAN": 307.22, "RPBE": 307.22, "PBEsol": 307.22}}, "clean_face's_work_function_eV": {"r²SCAN": 5.14, "RPBE": 4.97, "PBEsol": 5.29}, "work_function_with_the_species_in_r²SCAN_eV": 5.24}, "lines": [{"line": "Si 2p3/2", "atom": "Si1", "which_is": "Si in Cl2Si, bonded to 2 Cl, and to 3 Rh of the surface", "atoms_like_it_with_itself": 1, "bond_lengths_ang": {"Cl": [2.05, 2.16], "surface Rh": [2.26, 2.26, 2.78]}, "height_over_the_clean_face's_outermost_heavy_atom_ang": 1.9, "binding_energy_eV": {"r²SCAN": 100.35, "RPBE": 100.35, "PBEsol": 100.42}, "shifts": [{"from": "free SiHCl3's Si bonded to H and 3 Cl", "eV": {"r²SCAN": -4.05, "RPBE": -4.0, "PBEsol": -3.67}, "initial-state_part_in_r²SCAN_eV": -0.7, "final-state_part_in_r²SCAN_eV": -3.35}], "in_r²SCAN": {"bader_charge_without_and_with_the_hole_e": [1.99, 0.98], "species'_gain_of_bader_electrons_with_the_hole": 1.59, "correction_for_the_hole's_images_already_included_eV": 0.0}}, {"line": "Cl 2p3/2", "atom": "Cl2", "which_is": "Cl, bonded to 3 Rh of the surface", "atoms_like_it_with_itself": 1, "bond_lengths_ang": {"surface Rh": [2.4, 2.43, 2.44]}, "height_over_the_clean_face's_outermost_heavy_atom_ang": 1.9, "binding_energy_eV": {"r²SCAN": 198.6, "RPBE": 198.68, "PBEsol": 198.73}, "shifts": [{"from": "free SiHCl3's Cl bonded to Si", "eV": {"r²SCAN": -2.87, "RPBE": -2.86, "PBEsol": -2.57}, "initial-state_part_in_r²SCAN_eV": 0.78, "final-state_part_in_r²SCAN_eV": -3.65}], "in_r²SCAN": {"bader_charge_without_and_with_the_hole_e": [-0.4, -0.01], "species'_gain_of_bader_electrons_with_the_hole": 0.66, "correction_for_the_hole's_images_already_included_eV": 0.0}}, {"line": "Cl 2p3/2", "atom": "Cl3", "which_is": "Cl in Cl2Si, bonded to Si, and to Rh of the surface", "atoms_like_it_with_itself": 1, "bond_lengths_ang": {"Si": [2.16], "surface Rh": [2.52]}, "height_over_the_clean_face's_outermost_heavy_atom_ang": 2.6, "binding_energy_eV": {"r²SCAN": 198.8, "RPBE": 198.81, "PBEsol": 198.8}, "shifts": [{"from": "free SiHCl3's Cl bonded to Si", "eV": {"r²SCAN": -2.67, "RPBE": -2.73, "PBEsol": -2.5}, "initial-state_part_in_r²SCAN_eV": 0.46, "final-state_part_in_r²SCAN_eV": -3.13}], "in_r²SCAN": {"bader_charge_without_and_with_the_hole_e": [-0.65, -0.08], "species'_gain_of_bader_electrons_with_the_hole": 0.76, "correction_for_the_hole's_images_already_included_eV": -0.02}}, {"line": "Cl 2p3/2", "atom": "Cl4", "which_is": "Cl in Cl2Si, bonded to Si", "atoms_like_it_with_itself": 1, "bond_lengths_ang": {"Si": [2.05]}, "height_over_the_clean_face's_outermost_heavy_atom_ang": 3.6, "binding_energy_eV": {"r²SCAN": 198.92, "RPBE": 198.94, "PBEsol": 198.89}, "shifts": [{"from": "free SiHCl3's Cl bonded to Si", "eV": {"r²SCAN": -2.54, "RPBE": -2.6, "PBEsol": -2.41}, "initial-state_part_in_r²SCAN_eV": -0.07, "final-state_part_in_r²SCAN_eV": -2.47}], "in_r²SCAN": {"bader_charge_without_and_with_the_hole_e": [-0.74, -0.06], "species'_gain_of_bader_electrons_with_the_hole": 0.84, "correction_for_the_hole's_images_already_included_eV": -0.08}}, {"line": "Rh 3d5/2", "atom": "Rh5", "which_is": "surface Rh bonded to H and 9 Rh, and to Si of the species", "atoms_like_it_with_itself": 1, "bond_lengths_ang": {"H": [1.77], "Rh": "2.66 to 2.74", "species Si": [2.26]}, "height_over_the_clean_face's_outermost_heavy_atom_ang": 0.1, "binding_energy_eV": {"r²SCAN": 307.13, "RPBE": 307.1, "PBEsol": 307.05}, "shifts": [{"from": "the substrate's own line", "eV": {"r²SCAN": -0.09, "RPBE": -0.12, "PBEsol": -0.17}, "initial-state_part_in_r²SCAN_eV": -0.4, "final-state_part_in_r²SCAN_eV": 0.31}], "in_r²SCAN": {"bader_charge_without_and_with_the_hole_e": [-0.36, -0.4], "correction_for_the_hole's_images_already_included_eV": 0.0}}, {"line": "Rh 3d5/2", "atom": "Rh6", "which_is": "surface Rh bonded to H and 9 Rh", "atoms_like_it_with_itself": 2, "bond_lengths_ang": {"H": [1.86], "Rh": "2.66 to 2.70"}, "height_over_the_clean_face's_outermost_heavy_atom_ang": 0.0, "binding_energy_eV": {"r²SCAN": 306.72, "RPBE": 306.73, "PBEsol": 306.72}, "shifts": [{"from": "the substrate's own line", "eV": {"r²SCAN": -0.5, "RPBE": -0.49, "PBEsol": -0.5}, "initial-state_part_in_r²SCAN_eV": -0.55, "final-state_part_in_r²SCAN_eV": 0.05}], "in_r²SCAN": {"bader_charge_without_and_with_the_hole_e": [0.01, -0.11], "range_of_the_like_atoms'_initial-state_shifts_from_this_one_eV": [0.0, 0.09], "correction_for_the_hole's_images_already_included_eV": 0.0}}, {"line": "Rh 3d5/2", "atom": "Rh7", "which_is": "surface Rh bonded to 9 Rh, and to Cl and Si of the species", "atoms_like_it_with_itself": 1, "bond_lengths_ang": {"Rh": "2.65 to 2.76", "species Cl": [2.52], "species Si": [2.78]}, "height_over_the_clean_face's_outermost_heavy_atom_ang": 0.1, "binding_energy_eV": {"r²SCAN": 306.96, "RPBE": 306.94, "PBEsol": 306.95}, "shifts": [{"from": "the substrate's own line", "eV": {"r²SCAN": -0.26, "RPBE": -0.28, "PBEsol": -0.27}, "initial-state_part_in_r²SCAN_eV": -0.34, "final-state_part_in_r²SCAN_eV": 0.08}], "in_r²SCAN": {"bader_charge_without_and_with_the_hole_e": [0.06, -0.06], "correction_for_the_hole's_images_already_included_eV": 0.0}}, {"line": "Rh 3d5/2", "atom": "Rh8", "which_is": "surface Rh bonded to 9 Rh, and to Si of the species", "atoms_like_it_with_itself": 1, "bond_lengths_ang": {"Rh": "2.65 to 2.76", "species Si": [2.26]}, "height_over_the_clean_face's_outermost_heavy_atom_ang": 0.1, "binding_energy_eV": {"r²SCAN": 306.97, "RPBE": 306.94, "PBEsol": 306.91}, "shifts": [{"from": "the substrate's own line", "eV": {"r²SCAN": -0.25, "RPBE": -0.28, "PBEsol": -0.31}, "initial-state_part_in_r²SCAN_eV": -0.52, "final-state_part_in_r²SCAN_eV": 0.27}], "in_r²SCAN": {"bader_charge_without_and_with_the_hole_e": [-0.4, -0.44], "correction_for_the_hole's_images_already_included_eV": 0.0}}], "agreement_of_the_functionals": {"shifts_whose_sign_they_agree_on": 7, "shifts_whose_sign_they_disagree_on": 0, "other_shifts_within_0.1_eV_of_zero_in_one_or_more": 1, "their_mean_span": "0.16 eV, or 9% of the shifts' mean size"}, "clean_face's_top_atoms'_binding_energies_in_r²SCAN_eV": ["Rh bonded to 9 Rh, 0.0 Å deep: 306.79", "Rh bonded to 12 Rh, 2.2 Å deep: 307.41"], "structure": {"about": "In Å, with z along the outward normal. The atoms with lines are numbered, and the rest of the species and the slab's nearest atoms follow.", "cell_ang": [[10.714, 0.0, 0.0], [-5.357, 9.279, 0.0], [0.0, 0.0, 21.0]], "atoms": ["Si1 0.00 0.00 0.00", "Cl2 -3.17 2.81 0.00", "Cl3 -1.76 -1.01 0.75", "Cl4 0.95 0.56 1.73", "Rh5 0.91 -1.11 -1.74", "Rh6 2.24 -3.41 -1.84", "Rh7 -1.83 -1.12 -1.77", "Rh8 -0.45 1.27 -1.81", "H 2.21 -1.86 -0.81", "Rh -4.52 3.57 -1.83", "Rh -3.15 1.21 -1.84", "Rh -1.76 3.57 -1.83", "Rh 0.90 3.55 -1.86", "Rh -3.13 -3.42 -1.88", "Rh 2.23 -4.96 -4.01", "Rh 3.56 -2.64 -4.01", "Rh -4.49 -1.10 -1.87", "Rh 0.89 -2.63 -4.01", "Rh 0.89 1.99 -4.02", "Rh -3.11 -0.30 -3.97", "Rh 2.23 1.25 -1.85", "Rh -0.47 -3.43 -1.87", "Rh -1.79 1.99 -4.02", "Rh -1.78 -2.63 -4.00", "Rh 4.93 -3.41 -1.87", "Rh -0.44 -0.32 -3.99", "Rh 3.61 -1.09 -1.84", "Rh 2.23 -0.32 -4.01"]}, "run_times": ["the ground state of a slab in VASP, in PBEsol and then RPBE and then r²SCAN (69 atoms): 1,785 s on 16 vCPUs (AMD EPYC).", "a core hole of a slab in VASP, in PBEsol and then RPBE and then r²SCAN, 8 runs (69 atoms): 1,324 to 2,271 s each on 16 vCPUs (AMD EPYC, Intel Xeon)."]}